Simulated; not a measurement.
{"formula": "TlVAsO6", "space_group": "C2", "property": "relaxed structure and formation energy", "method": {"name": "r²SCAN", "program": "our DFT code", "known_error": "On oxides and halides in our tests, it missed measured formation enthalpies by 0.07 eV per atom and volumes by 1% on average. Its competing phases and elements may have used any of our builds. Put on one zero, their energies agreed within 0.13 meV per atom in nine of ten, but about one magnetic run in fifty ended in another state."}, "notes": ["A learned potential took the relaxation's first steps, and DFT finished it. No distortion of lower symmetry was looked for, except any that an order of spins or orbitals brings, so the crystal may be unstable against one.", "The values with spin–orbit coupling rest on a further run, with no atom moved and the spins started along c. All the others leave it out. In our tests on six compounds, our DFT code and VASP differed by 0.01 eV per atom on average in the coupling's effect on the formation energy.", "The hull is built from a list of measured and predicted phases of these elements, in the same method. Most of those were relaxed by a learned potential and then loosely by DFT, which in a few left the potential's cell as it was.", "In our tests the cohesive energies of 22 transition metals missed by 0.4 eV per atom on average, and a compound carries its elements' errors in proportion.", "Without spin–orbit coupling, which lowers free atoms of Tl, Pb, Bi and Po, the cohesive energy is too high.", "A label such as O1 counts that element's sites, in the structure's order.", "Our list of phases has no other structure of this formula, so none was compared.", "Its band edges weren't searched for again with spin–orbit coupling, so its gap with that may be too wide. Its two gaps alone don't show whether spin–orbit coupling has inverted the bands.", "Without a U, r²SCAN can turn an insulating oxide or halide with moments into a metal.", "r²SCAN can give a metal moments that are too large, or that the real one lacks, and can choose the wrong order."], "caution": "Some of these results are doubtful; see the notes after them.", "values": {"formation_energy_eV_per_atom": -1.617, "energy_above_hull_meV_per_atom": 83, "cohesive_energy_eV_per_atom": 4.58, "band_gap_eV": 0.0, "states_at_fermi_level_per_eV_per_atom": 0.02, "unenhanced_sommerfeld_coefficient_mJ_per_K2_per_mol_of_atoms": 0.05, "density_g_per_cm3": 6.96, "volume_Å3_per_atom": 11.3, "magnetic_order": "antiferromagnetic", "kind_of_order_is_decided_in_this_method": false, "net_moment_μB_per_formula_unit": 0.0, "formation_energy_with_spin_orbit_eV_per_atom": -1.603, "band_gap_with_spin_orbit_eV": 0.06, "dimensions_of_bonding": 3, "is_polar": true, "nearest_neighbours_Å": {"As–O": 1.81, "V–O": 1.87, "Tl–O": 2.26}, "neighbours": {"Tl": "6 O (2 at 2.26, 2 at 2.30 and 2 at 2.33 Å) [TlO₆ octahedron]", "V": "6 O (2 at 1.87, 2 at 1.88 and 2 at 1.99 Å) [VO₆ octahedron, angles 77 to 97°]", "As": "6 O (2 at 1.81 and 4 at 1.85 Å) [AsO₆ octahedron, angles 81 to 95°]", "O1": "1 As at 1.85 Å, 1 V at 1.88 Å (As–O–V 99°) and 1 Tl at 2.30 Å", "O2": "1 As at 1.85 Å, 1 V at 1.87 Å (As–O–V 102°) and 1 Tl at 2.33 Å", "O3": "1 As at 1.81 Å, 1 V at 1.99 Å (As–O–V 99°) and 1 Tl at 2.26 Å"}, "shortest_distances_of_other_pairs_Å": {"Tl–V": 3.66}, "lowest_mixture_of_other_formulas": [{"formula": "TlV3O8", "space_group": "P2_1/m", "share_of_atoms": 0.444, "formation_energy_eV_per_atom": -2.337, "structure_is_from": "the Materials Project"}, {"formula": "TlAs2O6", "space_group": "P-31m", "share_of_atoms": 0.333, "formation_energy_eV_per_atom": -1.237, "structure_is_from": "OQMD"}, {"formula": "TlAsO4", "space_group": "I4_1/a", "share_of_atoms": 0.222, "formation_energy_eV_per_atom": -1.122, "structure_is_from": "the Materials Project"}], "energy_above_that_mixture_meV_per_atom": 83}, "structure": {"cell": {"a": 4.922, "b": 8.757, "c": 4.721, "beta": 91.16}, "sites": [["Tl", "2a", 0, 0, 0], ["V", "2b", 0, 0.3374, 0.5], ["As", "2b", 0, 0.6623, 0.5], ["O", "4c", 0.1276, 0.5022, 0.285], ["O", "4c", 0.1803, 0.8064, 0.2864], ["O", "4c", 0.1971, 0.1793, 0.2799]], "relaxed_in": "r²SCAN", "before_relaxation": {"source": "a calculated one from the Alexandria database", "space_group": "C2", "cell": {"a": 5.02, "b": 8.902, "c": 4.776, "beta": 90.99}, "sites": [["Tl", "2a", 0, 0, 0], ["V", "2b", 0, 0.3363, 0.5], ["As", "2b", 0, 0.6619, 0.5], ["O", "4c", 0.1278, 0.5026, 0.2832], ["O", "4c", 0.1793, 0.8071, 0.2864], ["O", "4c", 0.1977, 0.1791, 0.2793]]}}, "notes_on_the_results": {"notes": ["The states at the Fermi level are averaged over about 0.1 eV. Its bands overlap so little that this average may be what gives it most of them, so they and the Sommerfeld coefficient are only rough.", "Through its 6 O, Tl shares corners with 6 V and 6 As. Through its 6 O, V shares edges with 3 As, and corners with 6 Tl. Through its 6 O, As shares edges with 3 V, and corners with 6 Tl.", "The formation energy is relative to hcp Tl, bcc V, black As (not its usual form) and O₂ molecules.", "The magnetic order is undecided, since the lowest states are too close to rank with confidence.", "Any gap is under 0.05 eV, as the valence and conduction bands touch or nearly do."]}, "run_times": {"relaxation_and_ground_state": ["The learned potential PET-OMat, first guess at the structure, which DFT may not use (9 atoms): 8 s on 4 vCPUs (Intel Xeon).", "Our DFT code, r²SCAN single point, 5 runs (9 atoms): from 16 s (256 k-points, light settings) to 34 s (320 k-points, spin-polarised, light settings) on 4 vCPUs (Intel Xeon), summing to 2.3 min.", "Our DFT code, r²SCAN single point, 7 runs (spin-polarised, light settings): from 6 s (18 atoms, 144 k-points) to 31 s (18 atoms, 128 k-points) on 16 vCPUs, summing to 1.9 min.", "Our DFT code, r²SCAN relaxation, 7 runs: from 13 s (9 atoms, 900 k-points, spin-polarised, 2 steps) to 4.9 min (36 atoms, 240 k-points, spin-polarised, 6 steps) on 16 vCPUs, summing to 8.2 min.", "Our DFT code, r²SCAN single point with band energies, 2 runs (36 atoms, 240 k-points, spin-polarised): 2.3 min (bands at 15 k-points) and 5.4 min (bands at 177 k-points) on 16 vCPUs (Intel Xeon).", "Our DFT code, r²SCAN single point with density of states (36 atoms, 60 k-points, 480-point k-mesh for the density of states, spin-polarised): 3.0 min on 16 vCPUs (Intel Xeon).", "Our DFT code, r²SCAN+SOC single point with density of states (36 atoms, 60 k-points, 480-point k-mesh for the density of states): 25 min on 16 vCPUs (Intel Xeon).", "Our DFT code, r²SCAN+SOC single point with band energies (36 atoms, 60 k-points, bands at 13 k-points): 1.8 min on 16 vCPUs (Intel Xeon).", "Together these used 13 vCPU-hours."]}}